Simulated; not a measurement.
{"subject": "GaAs with Be on 1.56% of the Ga sites (3.4×10²⁰ cm⁻³)", "series": ["Dopants on 1.56% of the Ga sites of GaAs (3.4×10²⁰ cm⁻³)", "Be on Ga in GaAs"], "host": {"name": "GaAs", "space_group": "F-43m", "conventional_vectors_ang": {"a": [5.668, 0.0, 0.0], "b": [0.0, 5.668, 0.0], "c": [0.0, 0.0, 5.668]}, "about": "Its lattice was relaxed beforehand in our DFT code, with r²SCAN.", "conduction_edge_at": "Γ", "valence_edge_at": "Γ"}, "cell": {"about": "One neutral dopant in a periodic cell with the undoped lattice, so the dopants form an ordered array, all of them substitutional, with no pairs, clusters or compensating defects. It doesn't show whether so much can be dissolved, or how much of it would be active in a real sample. In particular, one neutral dopant can't form a negative DX centre by taking another's electron.", "formula": "Ga63As64Be", "nearest_dopants_apart_ang": 16.0, "vectors_ang": [[0.0, 11.336, 11.336], [11.336, 0.0, 11.336], [11.336, 11.336, 0.0]]}, "structure": {"method": "r²SCAN in VASP 6.6.1 (our patched build), on a k-mesh of 3×3×3, through Γ, with our own optimiser. PBEsol first relaxed 6 starts with no symmetry in a cell of 64 atoms: the dopant on its site, with its neighbours moved out or in, with a bond broken in either of two ways, and shaken. r²SCAN then relaxed the lowest few there, each with the symmetry that it nearly had, and the best once more with no symmetry and a bond stretched. The lowest, and up to three others that might be lower at this concentration, were then relaxed in this cell. A form with less symmetry is taken only if it's lower by about 0.03 eV. In r²SCAN, a dopant whose valence differs from the replaced atom's began with a moment, and unless one is given lost it, or was lower without it. A hybrid's own relaxation, which wasn't run, might trap a carrier that this leaves free.", "site": "Ga site, beside 4 As", "point_group": "-43m", "keeps_the_site's_symmetry": true, "dopant's_move_ang": 0.0, "bonds_ang": ["As 2.294", "As 2.294", "As 2.294", "As 2.294"], "the_replaced_atom's_bonds_ang": ["As 2.454", "As 2.454", "As 2.454", "As 2.454"], "atoms_near_the_dopant_ang": ["Be 0.000 0.000 0.000", "As 1.325 -1.325 -1.325", "As -1.325 -1.325 1.325", "As 1.325 1.325 1.325", "As -1.325 1.325 -1.325", "Ga 2.795 2.795 0.029", "Ga -2.795 -2.795 0.030", "Ga 2.795 0.030 2.795", "Ga -0.030 -2.795 2.795", "Ga -2.795 0.030 -2.795", "Ga -0.030 2.795 -2.795", "Ga 0.030 2.795 2.795", "Ga -2.795 -0.030 2.795", "Ga -2.795 2.795 -0.030", "Ga 0.030 -2.795 -2.795", "Ga 2.795 -0.030 -2.795", "Ga 2.795 -2.795 -0.030"]}, "lattice_strain": {"method": "r²SCAN in VASP 6.6.1 (our patched build): the doped cell's stress, less the undoped cell's and corrected for the plane waves' cutoff and the forces left on its atoms, over the host's stiffness. This is the strain that would free the cell, to first order, averaged over the dopant's orientations. It includes the free carriers' own effect. The bands below are at the undoped lattice, and the gap's further change is the undoped host's under this strain, in r²SCAN.", "known_error": "Against measured lattices, for 17 dopants in Si, Ge, diamond, GaAs, GaSb and two oxides, the median error in the strain over the dopants' density was 0.25 Å³, or 9%, with every sign right, which passed our check. In those oxides, Nb's in SrTiO₃ was 1% too large, and Sn's in In₂O₃ 37% too small. It has no layered host.", "mean_linear_strain_percent": -0.15, "linear_strain_over_the_dopants'_density_ang3": -4.38, "gap's_further_change_eV": 0.036}, "bands": {"method": "Each method is a self-consistent run in VASP 6.6.1 (our patched build) on the structure above, with a Gaussian smearing of 0.08 eV and no spin–orbit coupling. Our own script unfolds its orbitals by projecting them on the host's Bloch states. A doped cell's band edge is where most of the weight of the host's edge state has gone, so the dopant's own states may lie in the gap beyond it. Where the dopant splits degenerate states, an edge or valley is the mean of those that fold onto one k-point of the cell. Changes are from the same cell with no dopant, and an edge's own shift is against the mean potential at the cores of the host's atoms beyond the dopant's neighbours. A share on an atom is that of the weight within all the atoms' spheres. Carriers count as free where over half of their orbital (or 35%, if that gives a whole number of them) lies on the host's few states nearest the edge, or nearly all on its nearest dozen, and the edge itself holds some. Two filled orbitals that share one such state evenly count as one. The plane waves reach 430 eV, with the PAW files As_GW, Be_GW and Ga_d_GW. The undoped host's Fermi surface for that many carriers comes from fine k-meshes of its primitive cell, in the same method, at 0 K, and gives the rigid bands' values. The unfolded band's shift and slope at 4 pairs of k-points then give the values with the dopant, and those with the same carriers in a uniform background in its place. Those points lie away from the array's Bragg planes, on HSE06's surface for the nearest of 0.5, 1, 2 or 3 carriers in the cell. An ordered array also slows an orbital just by mixing in the host's states that it folds nearby, as a random alloy wouldn't. So the slope is divided by that which the same mixture of up to 14 of the nearest would have in the rigid bands. The Fermi level and the edges keep the array's repulsion between those states, except among nearly level ones, whose mean is taken. The optical mass is ne²/ε₀ωp², with ωp unscreened, so a measured plasma edge lies lower by about √ε∞. It has no enhancement by phonons. None of these functionals has the carriers' dynamical screening, which narrows a real doped crystal's gap, and only the hybrid has part of their exchange. The absorption edge is the lowest vertical transition that the carriers don't block, whether or not it's allowed, with no excitons or band tails. The band that holds no carriers is taken to shift as its edge does. The array folds host states near the valence edge onto each other, and the dopant's self-consistent potential mixes them. The scattering potential is the root-mean-square matrix element between those that first become nearly level, about 0.20 eV from the edge and 0.48 Å⁻¹ apart, times the cell's volume. Where a second band is nearly level at the same wavevector, the mean includes the element with it too, which may be zero by symmetry. In the Born approximation the rate of scattering between them goes as its square. It isn't a mobility, and says nothing of scattering between other states. It's left out where the dopant mixes them strongly with further levels.", "known_error": "The masses missed our check against measured plasma energies: for 10 pairs of host and dopant, HSE06's median error was 32%, and the meta-GGAs' 19 to 34%. In HSE06, Mo in In₂O₃ got no mass, and counts as a miss. P in Ge was within 1%, Sn in In₂O₃ about 10% too light, C in GaAs 45% too heavy, and Nb in SrTiO₃ 65% too light. Two labs' masses for Al in ZnO themselves differ by a factor of 1.8. The rise of the absorption edge, or of the Fermi level over the valence edge, missed our check: for 10 donors in oxides and GaN, HSE06's was always above the measured one, by a median of 0.24 eV, or 82%, and the meta-GGAs' by 0.23 to 0.29 eV. It had the right order in 39 of the 41 pairs of one lab's samples that differ by over 0.05 eV. The gap's narrowing by carriers missed our check: for Si in β-Ga₂O₃ and Zn in GaAs, HSE06 gave only about 12% of that inferred from measurements, and the meta-GGAs about 5%. In our tests on F in ZnO and Al in Si, a cutoff of 620 eV with finer grids moved the meta-GGAs' change of gap, Fermi level and mass by at most 1%. For Al in 54 atoms of Si, a finer k-mesh moved HSE06's by 3%, 1% and under 1%. The array's shape matters. For 147 dopants in two shapes of cell, scaled to one concentration, r²SCAN's change of gap differed by a median of 0.012 eV (28% of it), and for one in ten by over 0.04 eV, or more than its own size. Between two shapes of cell, for 120 donors and acceptors in r²SCAN, the dopant's effect on the Fermi level differed by a median of 0.006 eV (2% of its depth), and for one in ten by over 0.04 eV (9%). Its effect on the mass differed by under 4% of the mass for nine in ten. ", "r²SCAN, a meta-GGA": {"k_mesh": "3×3×3, through Γ", "spin": "It was run without spin.", "outcome": "Each dopant gives 1 free hole to the host's valence band, or 3.4×10²⁰ cm⁻³.", "gap_change_eV": 0.011, "conduction_edge": {"shift_eV": 0.037, "weight_kept_percent": 99, "on_the_dopant_percent": 0.3}, "valence_edge": {"shift_eV": 0.026, "weight_kept_percent": 99, "on_the_dopant_percent": 0.3}, "next_valleys": [{"band": "conduction", "at": "L", "from_the_edge_when_undoped_eV": 0.41, "change_eV": -0.012}], "free_holes": {"with_the_dopant": {"fermi_level_below_the_valence_edge_eV": 0.141, "fermi_level_below_the_conduction_edge_eV": 1.078, "absorption_edge's_rise_eV": 0.272, "optical_mass_in_electron_masses": 0.391, "unscreened_plasma_energy_eV": 1.1}, "undoped_in_a_uniform_background": {"gap_change_eV": 0.003, "fermi_level_below_the_valence_edge_eV": 0.143, "absorption_edge's_rise_eV": 0.265, "optical_mass_in_electron_masses": 0.388, "unscreened_plasma_energy_eV": 1.1}, "undoped_with_rigid_bands": {"fermi_level_below_the_valence_edge_eV": 0.143, "absorption_edge's_rise_eV": 0.263, "optical_mass_in_electron_masses": 0.387, "unscreened_plasma_energy_eV": 1.11, "states_at_the_fermi_level_per_eV_cm3": 3.7e+21}, "rigid_bands'_change_with_spin_orbit_coupling": {"fermi_level's_depth_eV": 0.086, "optical_mass_percent": 25}}, "band_at_the_fermi_surface": {"slope_over_the_undoped_band's": 0.99, "at_each_pair_of_k_points": [0.99, 0.99, 0.99, 0.99], "with_only_the_seven_nearest_put_down_to_the_array": 0.99, "with_the_array's_own_slowing": 0.98, "weight_kept_percent": 99, "on_the_dopant_percent": 0.4, "on_the_replaced_atom_when_undoped_percent": 0.4}, "scattering_potential_for_holes_eV_ang3": 22.0}, "TASK, a meta-GGA made for band gaps": {"k_mesh": "3×3×3, through Γ", "spin": "It was run without spin.", "outcome": "Each dopant gives 1 free hole to the host's valence band, or 3.4×10²⁰ cm⁻³.", "gap_change_eV": 0.008, "conduction_edge": {"shift_eV": 0.04, "weight_kept_percent": 99, "on_the_dopant_percent": 0.2}, "valence_edge": {"shift_eV": 0.032, "weight_kept_percent": 99, "on_the_dopant_percent": 0.3}, "next_valleys": [{"band": "conduction", "at": "L", "from_the_edge_when_undoped_eV": 0.338, "change_eV": -0.011}], "free_holes": {"with_the_dopant": {"fermi_level_below_the_valence_edge_eV": 0.149, "fermi_level_below_the_conduction_edge_eV": 1.699, "absorption_edge's_rise_eV": 0.269, "optical_mass_in_electron_masses": 0.381, "unscreened_plasma_energy_eV": 1.11}, "undoped_in_a_uniform_background": {"gap_change_eV": 0.004, "fermi_level_below_the_valence_edge_eV": 0.151, "absorption_edge's_rise_eV": 0.267, "optical_mass_in_electron_masses": 0.378, "unscreened_plasma_energy_eV": 1.12}, "undoped_with_rigid_bands": {"fermi_level_below_the_valence_edge_eV": 0.151, "absorption_edge's_rise_eV": 0.263, "optical_mass_in_electron_masses": 0.377, "unscreened_plasma_energy_eV": 1.12, "states_at_the_fermi_level_per_eV_cm3": 3.5e+21}}, "band_at_the_fermi_surface": {"slope_over_the_undoped_band's": 0.99, "at_each_pair_of_k_points": [0.99, 0.99, 0.99, 0.99], "with_only_the_seven_nearest_put_down_to_the_array": 0.99, "with_the_array's_own_slowing": 0.98, "weight_kept_percent": 99, "on_the_dopant_percent": 0.3, "on_the_replaced_atom_when_undoped_percent": 0.4}, "scattering_potential_for_holes_eV_ang3": 23.0}, "LAK, a meta-GGA made for gaps and bonding": {"k_mesh": "3×3×3, through Γ", "spin": "It was run without spin.", "outcome": "Each dopant gives 1 free hole to the host's valence band, or 3.4×10²⁰ cm⁻³.", "gap_change_eV": 0.002, "conduction_edge": {"shift_eV": 0.033, "weight_kept_percent": 99, "on_the_dopant_percent": 0.2}, "valence_edge": {"shift_eV": 0.031, "weight_kept_percent": 99, "on_the_dopant_percent": 0.4}, "next_valleys": [{"band": "conduction", "at": "L", "from_the_edge_when_undoped_eV": 0.271, "change_eV": -0.007}], "free_holes": {"with_the_dopant": {"fermi_level_below_the_valence_edge_eV": 0.14, "fermi_level_below_the_conduction_edge_eV": 1.558, "absorption_edge's_rise_eV": 0.253, "optical_mass_in_electron_masses": 0.406, "unscreened_plasma_energy_eV": 1.08}, "undoped_in_a_uniform_background": {"gap_change_eV": 0.0, "fermi_level_below_the_valence_edge_eV": 0.141, "absorption_edge's_rise_eV": 0.252, "optical_mass_in_electron_masses": 0.403, "unscreened_plasma_energy_eV": 1.08}, "undoped_with_rigid_bands": {"fermi_level_below_the_valence_edge_eV": 0.141, "absorption_edge's_rise_eV": 0.252, "optical_mass_in_electron_masses": 0.402, "unscreened_plasma_energy_eV": 1.08, "states_at_the_fermi_level_per_eV_cm3": 3.7e+21}}, "band_at_the_fermi_surface": {"slope_over_the_undoped_band's": 0.99, "at_each_pair_of_k_points": [0.99, 0.99, 0.99, 0.99], "with_only_the_seven_nearest_put_down_to_the_array": 0.99, "with_the_array's_own_slowing": 0.98, "weight_kept_percent": 99, "on_the_dopant_percent": 0.4, "on_the_replaced_atom_when_undoped_percent": 0.4}, "scattering_potential_for_holes_eV_ang3": 23.0}, "no_result": {"HSE06": "It wasn't run in this cell."}, "agreement": "The methods agree on the number of free carriers. At the undoped lattice the gap widens in r²SCAN, and changes by no more than 0.01 eV in TASK and LAK. Against the rigid bands', the optical mass changes by no more than 8% in r²SCAN, TASK and LAK."}, "run_times": ["PBEsol relaxation of a doped cell in VASP, 6 runs (64 atoms): 249 to 348 s each on 8 vCPUs (AMD EPYC, Intel Xeon).", "r²SCAN relaxation of a doped cell in VASP, 4 runs (64 to 128 atoms): 2,685 to 4,818 s each on 32 vCPUs (AMD EPYC, Intel Xeon).", "r²SCAN bands of the doped cell in VASP (128 atoms): 4,375 s on 32 vCPUs (AMD EPYC).", "r²SCAN bands of the undoped cell in VASP (128 atoms): 3,652 s on 32 vCPUs (AMD EPYC).", "r²SCAN bands of the undoped cell with carriers in a uniform background in VASP (128 atoms): 3,106 s on 32 vCPUs (AMD EPYC).", "TASK bands of the doped cell in VASP (128 atoms): 4,356 s on 32 vCPUs (AMD EPYC).", "TASK bands of the undoped cell in VASP (128 atoms): 3,306 s on 32 vCPUs (Intel Xeon).", "TASK bands of the undoped cell with carriers in a uniform background in VASP (128 atoms): 3,609 s on 32 vCPUs (AMD EPYC).", "LAK bands of the doped cell in VASP (128 atoms): 2,265 s on 32 vCPUs (AMD EPYC).", "LAK bands of the undoped cell in VASP (128 atoms): 3,449 s on 32 vCPUs (AMD EPYC).", "LAK bands of the undoped cell with carriers in a uniform background in VASP (128 atoms): 2,603 s on 32 vCPUs (AMD EPYC).", "r²SCAN stress of the doped cell in VASP (128 atoms): 4,977 s on 32 vCPUs (AMD EPYC).", "r²SCAN stress of the undoped cell in VASP (128 atoms): 3,345 s on 32 vCPUs (AMD EPYC)."]}